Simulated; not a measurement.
{"formula": "La2OSe2", "space_group": "P2_1/c", "property": "phonon spectrum", "method": {"name": "harmonic phonons by finite displacements in r²SCAN", "program": "The DFT code for the forces and phonopy 4.13 for the interpolation, with our own scripts for the force constants and sums", "known_error": "In our tests of r²SCAN on insulators without moments, the highest optical frequency at Γ, without any longitudinal shift, was typically 1.3% from the measured one (91 crystals) and the entropy at 298 K 1.2% (62), with nine in ten within about 6 and 4%, but one soft polar mode was 30% too low."}, "notes": ["The force constants are from frozen waves at 8 distinct wavevectors, on a superlattice that is at least 14 Å across.", "The LO–TO splitting is from Born charges and ε∞ found by perturbation theory with r²SCAN.", "The sums over the modes are given whether or not the crystal survives to each temperature, and leave out anharmonicity and thermal expansion.", "An instability between the calculated wavevectors could be missed, as could a weak one to a uniform strain.", "The Debye temperature is that of a Debye spectrum with the same mean frequency, and can lie far from the usual one, which rests on the sound waves.", "The dispersion's lines are in the reciprocal axes of the conventional cell, and run from Γ up to the wave that doubles the primitive cell. A point with * is interpolated, which is least sure for the lowest branches, and can make a real mode imaginary. At ζ = 0 the longitudinal modes have their shift for that direction.", "Wavevectors q are in the reciprocal axes of the conventional cell.", "The remaining notes are on the crystal's structure and ground state.", "The gap in r²SCAN is typically 20 to 30% too narrow, by our tests."], "values": {"has_imaginary_modes": false, "highest_frequency_cm-1": 415, "optical_frequencies_at_gamma_cm-1": [51, 60, 73, 78, 81, 84, 86, 87, 91, 92, 93, 99, 100, 102, 110, 112, 113, 113, 115, 118, 120, 120, 123, 124, 130, 133, 134, 138, 139, 140, 143, 144, 145, 150, 152, 157, 158, 164, 165, 166, 169, 172, 179, 182, 203, 268, 271, 282, 286, 289, 309, 314, 331, 368, 374, 375, 413], "frequencies_at_zone_boundary_cm-1": {"q = (1/2, 0, 0)": [40, 42, 42, 51, 53, 62, 80, 83, 84, 86, 88, 93, 93, 95, 96, 101, 103, 108, 109, 109, 110, 112, 112, 116, 119, 122, 123, 129, 135, 136, 138, 142, 147, 149, 150, 152, 154, 155, 159, 161, 161, 164, 166, 171, 177, 184, 192, 204, 268, 272, 283, 284, 291, 309, 314, 367, 370, 376, 396, 412], "q = (0, 0, 1/2)": [40, 40, 50, 50, 75, 75, 81, 81, 86, 86, 87, 87, 94, 94, 96, 96, 106, 106, 109, 109, 113, 113, 117, 117, 124, 124, 128, 128, 133, 133, 138, 138, 141, 141, 149, 149, 151, 151, 158, 158, 161, 161, 175, 175, 181, 181, 190, 190, 274, 274, 286, 286, 306, 306, 330, 330, 382, 382, 398, 398], "q = (1/2, 0, 1/2)": [48, 48, 54, 54, 71, 71, 74, 74, 86, 86, 87, 87, 98, 98, 103, 103, 104, 104, 112, 112, 116, 116, 117, 117, 119, 119, 125, 125, 132, 132, 135, 135, 146, 146, 147, 147, 154, 154, 157, 157, 161, 161, 176, 176, 180, 180, 189, 189, 275, 275, 285, 285, 298, 298, 335, 335, 378, 378, 400, 400], "q = (1/2, 1/2, 0)": [50, 50, 56, 56, 64, 64, 75, 75, 86, 86, 87, 87, 94, 94, 104, 104, 107, 107, 109, 109, 113, 113, 120, 120, 121, 121, 123, 123, 127, 127, 136, 136, 140, 140, 151, 151, 152, 152, 162, 162, 163, 163, 170, 170, 184, 184, 194, 194, 277, 277, 285, 285, 305, 305, 338, 338, 369, 369, 405, 405], "q = (0, 1/2, 0)": [51, 51, 52, 52, 69, 69, 76, 76, 82, 82, 87, 87, 90, 90, 99, 99, 103, 103, 109, 109, 113, 113, 118, 118, 121, 121, 127, 127, 137, 137, 141, 141, 144, 144, 151, 151, 154, 154, 156, 156, 162, 162, 168, 168, 184, 184, 193, 193, 277, 277, 286, 286, 307, 307, 334, 334, 376, 376, 404, 404], "q = (1/2, 1/2, 1/2)": [57, 57, 62, 62, 66, 66, 74, 74, 80, 80, 82, 82, 96, 96, 99, 99, 105, 105, 110, 110, 115, 115, 118, 118, 127, 127, 127, 127, 137, 137, 137, 137, 145, 145, 149, 149, 154, 154, 158, 158, 168, 168, 168, 168, 178, 178, 188, 188, 267, 267, 285, 285, 303, 303, 324, 324, 396, 396, 397, 397], "q = (0, 1/2, 1/2)": [58, 58, 63, 63, 63, 63, 75, 75, 77, 77, 82, 82, 95, 95, 97, 97, 108, 108, 108, 108, 116, 116, 116, 116, 127, 127, 129, 129, 129, 129, 137, 137, 150, 150, 151, 151, 155, 155, 159, 159, 166, 166, 172, 172, 176, 176, 186, 186, 267, 267, 285, 285, 306, 306, 323, 323, 396, 396, 399, 399]}, "dispersion_cm-1": {"(ζ, 0, 0)": {"ζ = 0": [0, 0, 0, 51, 60, 73, 78, 81, 84, 86, 87, 91, 93, 93, 99, 100, 102, 110, 112, 113, 115, 118, 118, 120, 120, 123, 128, 130, 134, 136, 138, 139, 143, 144, 145, 150, 151, 155, 157, 163, 165, 166, 166, 169, 179, 182, 191, 203, 268, 272, 282, 286, 289, 309, 314, 368, 374, 375, 397, 413], "ζ = 1/4*": [20, 24, 38, 51, 60, 61, 76, 83, 83, 88, 91, 92, 92, 96, 99, 100, 102, 106, 109, 112, 112, 116, 116, 119, 120, 121, 122, 134, 135, 135, 138, 140, 143, 147, 147, 150, 153, 156, 158, 160, 165, 166, 167, 170, 178, 183, 191, 204, 268, 272, 283, 284, 290, 309, 314, 367, 372, 376, 396, 412], "ζ = 1/2": [40, 42, 42, 51, 53, 62, 80, 83, 84, 86, 88, 93, 93, 95, 96, 101, 103, 108, 109, 109, 110, 112, 112, 116, 119, 122, 123, 129, 135, 136, 138, 142, 147, 149, 150, 152, 154, 155, 159, 161, 161, 164, 166, 171, 177, 184, 192, 204, 268, 272, 283, 284, 291, 309, 314, 367, 370, 376, 396, 412]}, "(0, ζ, 0)": {"ζ = 0": [0, 0, 0, 51, 60, 73, 78, 81, 84, 86, 90, 92, 93, 95, 99, 102, 103, 110, 112, 113, 115, 115, 118, 120, 123, 123, 124, 130, 133, 135, 138, 139, 140, 144, 145, 149, 151, 157, 157, 163, 163, 165, 166, 169, 172, 182, 195, 203, 271, 282, 286, 289, 293, 309, 331, 362, 374, 374, 375, 413], "ζ = 1/4*": [27, 29, 45, 59, 64, 71, 75, 80, 81, 83, 85, 86, 90, 92, 97, 100, 107, 108, 111, 112, 115, 117, 117, 121, 123, 123, 127, 131, 133, 134, 136, 142, 143, 144, 146, 149, 153, 157, 157, 158, 164, 164, 167, 169, 172, 185, 195, 199, 272, 281, 286, 288, 298, 311, 328, 352, 367, 377, 392, 411], "ζ = 1/2": [51, 51, 52, 52, 69, 69, 76, 76, 82, 82, 87, 87, 90, 90, 99, 99, 103, 103, 109, 109, 113, 113, 118, 118, 121, 121, 127, 127, 137, 137, 141, 141, 144, 144, 151, 151, 154, 154, 156, 156, 162, 162, 168, 168, 184, 184, 193, 193, 277, 277, 286, 286, 307, 307, 334, 334, 376, 376, 404, 404]}, "(0, 0, ζ)": {"ζ = 0": [0, 0, 0, 51, 60, 74, 78, 81, 84, 86, 87, 91, 93, 99, 100, 102, 103, 110, 112, 113, 114, 115, 118, 120, 120, 123, 127, 130, 134, 135, 138, 139, 140, 143, 144, 145, 150, 151, 157, 162, 165, 166, 169, 172, 179, 182, 187, 203, 268, 282, 286, 289, 309, 311, 314, 345, 368, 374, 395, 413], "ζ = 1/4*": [24, 27, 50, 51, 56, 76, 78, 81, 82, 85, 88, 93, 94, 95, 98, 99, 105, 106, 109, 112, 113, 115, 118, 119, 123, 125, 128, 132, 133, 135, 135, 139, 140, 143, 147, 147, 149, 153, 156, 161, 163, 163, 171, 175, 180, 181, 187, 199, 270, 280, 285, 287, 304, 311, 321, 339, 373, 383, 391, 409], "ζ = 1/2": [40, 40, 50, 50, 75, 75, 81, 81, 86, 86, 87, 87, 94, 94, 96, 96, 106, 106, 109, 109, 113, 113, 117, 117, 124, 124, 128, 128, 133, 133, 138, 138, 141, 141, 149, 149, 151, 151, 158, 158, 161, 161, 175, 175, 181, 181, 190, 190, 274, 274, 286, 286, 306, 306, 330, 330, 382, 382, 398, 398]}}, "density_of_states": {"bin_width_cm-1": 25, "percent_of_modes": [0, 3, 8, 15, 18, 15, 14, 6, 0, 0, 2, 5, 4, 2, 1, 4, 2]}, "mean_frequency_cm-1": 162, "mean_frequency_by_element_cm-1": {"La": 118, "O": 318, "Se": 128}, "debye_temperature_of_the_mean_frequency_K": 311, "widest_gap_cm-1": 63, "branch_groups": [{"branches": 48, "range_cm-1": [0, 204], "kinetic_energy_percent": {"Se": 49, "La": 49}}, {"branches": 12, "range_cm-1": [267, 415], "kinetic_energy_percent": {"O": 94}}], "zero_point_energy_meV_per_atom": 30.1, "vibrational_free_energy_meV_per_atom": {"50 K": 29, "100 K": 25, "200 K": 4, "298 K": -28, "600 K": -169, "1000 K": -415}, "vibrational_entropy_J_per_K_mol_atoms": {"50 K": 4.3, "100 K": 13.1, "200 K": 26.6, "298 K": 35.7, "600 K": 52.5, "1000 K": 65.1}, "isochoric_heat_capacity_J_per_K_mol_atoms": {"50 K": 8.6, "100 K": 16.5, "200 K": 21.8, "298 K": 23.4, "600 K": 24.5, "1000 K": 24.8}, "isochoric_specific_heat_at_298_K_J_per_g_K": 0.259, "mean_on_site_force_constant_N_per_m": {"La": 134, "O": 100, "Se": 85}, "rms_displacement_along_one_axis_at_298_K_Å": {"La": 0.085, "O": 0.094, "Se": 0.097}, "rms_displacement_along_one_axis_at_0_K_Å": {"La": 0.035, "O": 0.061, "Se": 0.044}, "rms_displacement_by_axis_at_298_K_Å": {"La": {"a": 0.084, "b": 0.086, "c": 0.084}, "O": {"a": 0.093, "b": 0.095, "c": 0.094}, "Se": {"a": 0.095, "b": 0.097, "c": 0.095}}}, "structure": {"cell": {"a": 9.011, "b": 7.487, "c": 7.453, "beta": 99.47}, "sites": [["La", "4e", 0.0761, 0.1432, 0.3227], ["La", "4e", 0.3563, 0.5524, 0.2448], ["O", "4e", 0.1143, 0.0845, 0.6484], ["Se", "4e", 0.1762, 0.6359, 0.561], ["Se", "4e", 0.4213, 0.2243, 0.4719]], "relaxed_in": "r²SCAN", "starting_structure": "a calculated one from the Materials Project"}, "ground_state": {"method": "r²SCAN", "program": "dft", "energy_above_hull_meV_per_atom": 0, "magnetic_order": "none"}, "notes_on_the_results": {"notes": ["The optical frequencies at Γ are without the shift of the longitudinal modes, which takes none above the highest.", "The zone's boundary is listed only where a wave doubles the cell. The softest mode there has 67% of its kinetic energy on La and 29% on Se, and moves the atoms mostly along c."]}, "run_times": {"this_property": ["r²SCAN single point (20 atoms, 32 k-points): 39 s on 4 vCPUs (Intel Xeon).", "r²SCAN single point, 138 runs: from 9 s (20 atoms, 32 k-points) to 94 s (40 atoms, 16 k-points) on 16 vCPUs, summing to 66 min.", "r²SCAN DFPT permittivity and Born charges with their ground state (20 atoms, 36 k-points, further k-points of its own for the field's response): 68 s on 16 vCPUs (Intel Xeon).", "phonopy, phonon spectrum and thermal properties from given force constants (20 atoms): 12 s on 4 vCPUs (Intel Xeon).", "phonopy, phonon density of states from given force constants (20 atoms): 6 s on 4 vCPUs (AMD EPYC).", "phonopy, phonon dispersion from given force constants (20 atoms): 4 s on 4 vCPUs (AMD EPYC).", "Together these used 18 vCPU-hours."]}}